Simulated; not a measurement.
{"formula": "In(IO3)2(OH)·H2O", "space_group": "P-1", "property": "electronic permittivity and Born charges", "method": {"name": "HSE06 perturbation theory, with the ions held, on the structure from r²SCAN+rVV10", "program": "dft", "known_error": "In our tests of HSE06 on 19 crystals without moments, the electronic permittivity was typically 2% from the measured one, and at worst 35% too low, but no tested crystal was molecular or hydrogen-bonded."}, "notes": ["The indices and the reflectance, at normal incidence, hold well below the gap and above the vibrations, and the polarisability is by Clausius and Mossotti's relation. A single permittivity is a mean over directions, and the single index and the reflectance follow from the mean electronic permittivity. The principal indices are listed lowest first, and the birefringence is their spread.", "Tensors have x along a and y in the plane of a and b, and a Born tensor is that of the atom at its site's listed position, with a row for each direction of the field. An element's sites are numbered in the structure's order.", "The structure's stability wasn't tested in HSE06.", "The values leave out spin–orbit coupling.", "The remaining notes are on the crystal's structure and ground state.", "The gap in r²SCAN+rVV10 is typically 20 to 30% too narrow, by our tests."], "caution": "Some of these results are doubtful; see the notes after them.", "structure": {"cell": {"a": 6.632, "b": 7.277, "c": 7.666, "alpha": 101.12, "beta": 92.41, "gamma": 105.11}, "sites": [["In", "1a", 0, 0, 0], ["In", "1b", 0, 0, 0.5], ["H", "2i", 0.0243, 0.2523, 0.2977], ["H", "2i", 0.1867, 0.5438, 0.4493], ["H", "2i", 0.2384, 0.517, 0.2555], ["I", "2i", 0.2812, 0.4415, 0.8358], ["I", "2i", 0.4831, 0.0229, 0.2629], ["O", "2i", 0.0431, 0.8911, 0.7302], ["O", "2i", 0.1215, 0.4906, 0.3284], ["O", "2i", 0.1207, 0.2952, 0.9725], ["O", "2i", 0.1949, 0.2877, 0.6155], ["O", "2i", 0.2917, 0.9362, 0.4164], ["O", "2i", 0.3028, 0.9594, 0.059], ["O", "2i", 0.4751, 0.6293, 0.1431], ["O", "2i", 0.4805, 0.7188, 0.6771]], "relaxed_in": "r²SCAN+rVV10", "starting_structure": "a measured one from the Crystallography Open Database"}, "values": {"electronic_permittivity": 3.36, "refractive_index": 1.83, "principal_refractive_indices": [1.72, 1.869, 1.905], "birefringence": 0.185, "reflectance_below_the_gap": 0.086, "electronic_polarisability_Å3_per_formula_unit": 18.3, "electronic_permittivity_tensor": [[3.17, 0.25, 0.1], [0.25, 3.31, -0.08], [0.1, -0.08, 3.6]], "born_charges_e": [{"site": "In1", "mean": 3.71, "tensor": [[3.87, 0.66, -0.02], [0.26, 3.72, -0.24], [0.65, -0.71, 3.53]]}, {"site": "In2", "mean": 3.74, "tensor": [[4.02, 0.36, 0.08], [0.76, 3.2, -0.01], [0, 0.97, 4.02]]}, {"site": "H1", "mean": 0.71, "tensor": [[0.34, 0.18, 0.03], [0.19, 1.41, 0.18], [0.05, 0.12, 0.39]]}, {"site": "H2", "mean": 0.48, "tensor": [[0.34, 0, 0.07], [0.01, 0.52, 0.02], [0.04, -0.09, 0.56]]}, {"site": "H3", "mean": 0.57, "tensor": [[0.7, 0.22, -0.36], [0.14, 0.48, -0.1], [-0.25, -0.07, 0.54]]}, {"site": "I1", "mean": 3.84, "tensor": [[3.66, 0.74, 0.62], [0.86, 3.71, -0.11], [0.56, -0.1, 4.15]]}, {"site": "I2", "mean": 3.81, "tensor": [[2.93, 0.29, 0.19], [-0.07, 3.76, -0.05], [-0.05, -0.4, 4.73]]}, {"site": "O1", "mean": -1.82, "tensor": [[-1.58, -0.17, 0], [-0.2, -1.77, 0.09], [-0.02, 0.1, -2.11]]}, {"site": "O2", "mean": -1.09, "tensor": [[-1.01, -0.13, 0.05], [-0.03, -1.32, 0.03], [0.06, 0.05, -0.94]]}, {"site": "O3", "mean": -1.68, "tensor": [[-1.34, -1.02, 0.47], [-0.49, -2.35, 0.5], [0.26, 0.8, -1.36]]}, {"site": "O4", "mean": -1.65, "tensor": [[-1.05, -0.44, -0.6], [-0.2, -1.56, -0.55], [-0.43, -1.2, -2.34]]}, {"site": "O5", "mean": -1.88, "tensor": [[-2.03, -0.16, 0.29], [-0.54, -1.2, 0.69], [0.84, 0.5, -2.41]]}, {"site": "O6", "mean": -1.79, "tensor": [[-1.97, 0.09, -0.4], [-0.08, -0.94, -0.09], [-0.96, 0.22, -2.45]]}, {"site": "O7", "mean": -1.69, "tensor": [[-2.16, 0.4, -0.32], [-0.2, -1.36, -0.54], [-0.5, -0.25, -1.57]]}, {"site": "O8", "mean": -1.53, "tensor": [[-0.78, -0.51, -0.08], [0.09, -2.85, 0.04], [0.06, 0.19, -0.97]]}]}, "ground_state": {"method": "r²SCAN+rVV10", "program": "dft", "energy_above_hull_meV_per_atom": 6, "magnetic_order": "none"}, "notes_on_the_results": {"notes": ["Those differ slightly, which adds to the error of any difference between the runs, and can by itself fail a check.", "The field's k-mesh was a little too coarse. So HSE06's response is corrected by two thirds of the change that r²SCAN shows from that mesh to a converged one, since HSE06's electronic permittivity changed by about that share in our tests. Uncorrected, the mean electronic permittivity is 3.32."]}, "run_times": {"this_property": ["HSE06 single point (28 atoms, 8 k-points): 12 s on 16 vCPUs (AMD EPYC).", "HSE06 DFPT permittivity and Born charges with their ground state (28 atoms, 8 k-points): 7.7 min on 16 vCPUs (AMD EPYC).", "r²SCAN DFPT permittivity and Born charges with their ground state (28 atoms, 8 k-points): 2.4 min on 16 vCPUs (Intel Xeon).", "r²SCAN DFPT permittivity and Born charges with their ground state (28 atoms, 36 k-points, further k-points of its own for the field's response): 19 s on 16 vCPUs (AMD EPYC).", "Together these used 2.8 vCPU-hours."]}}